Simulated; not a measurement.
{"material": "amorphous Si₅₉Ta₄₁ oxide", "family": "silicate, aluminate and oxynitride glasses", "design": {"Al": 0, "Mg": 0, "Sr": 0, "La": 0, "Y": 0, "Sc": 0, "Ta": 41, "Ti": 0, "nitrogen": 0}, "nominal_atomic_percent": {"Si": 18.41, "Ta": 12.79, "O": 68.8}, "method": "A learned potential (a NEP fitted to r²SCAN) cooled 16 melts of about 401 atoms from 3749 K at 7 K/ps in LAMMPS. Anions were kept from pairing in the melts, and any percentage of N in the name is of the anions. The densities and neighbours are the potential's, at 300 K, over the 16 that stayed amorphous. The mean coordination counts the anions around a cation, which lie within 2.1 Å of Si and 2.6 Å of Ta. The neighbours are counted in the same way. The rest are means over small cells, which the potential quenched faster. r²SCAN in the DFT code relaxed the atoms without spin, in a cell whose volume the potential had set, and HSE06 was run on the result. A gap lies between a cell's highest filled and lowest empty levels at Γ, so tail and defect states count. The formation energy is from the elements' crystals and O₂ and N₂ molecules, with no correction. The quench is many orders of magnitude faster than any real melt's, and the glass has no hydrogen or pores, so a deposited film may be denser or lighter. This composition may crystallise or unmix when it is really melted.", "check_against_measurements": {"summary": "This method's density was compared with 56 measurements on bulk silicate, aluminate and oxynitride glasses, of which 23 were new after the potential's last refit. It was 4% low on average and 11% low at worst, in the only glass with Ta, and a change between two glasses was off by 3.7% (root mean square). Only one glass had Ti, and every one with nitrogen also had Mg, Sr, Sc, Y or La. The number density is the same quantity over the known mean mass, so it has the same errors. No deposited film was compared, and nor was any gap, formation energy or coordination number.", "properties": {"density": {"bar": "met", "least_change_taken_as_resolved": "8%"}, "number density": {"bar": "met", "least_change_taken_as_resolved": "8%"}}}, "density_g_per_cm3": {"mean": 4.108, "standard_error": 0.023}, "atoms_per_nm3": {"mean": 62.924, "standard_error": 0.328}, "mean_coordination": {"mean": 4.489, "standard_error": 0.008}, "formation_energy_ev_per_atom": {"mean": -2.927, "standard_error": 0.005}, "r2scan_gap_ev": {"mean": 4.022, "standard_error": 0.109}, "hse06_gap_ev": {"mean": 5.139, "standard_error": 0.112}, "each_glass_density_g_per_cm3": [4.12, 4.152, 4.062, 4.141, 4.169, 3.95, 4.101, 3.859, 4.214, 4.157, 4.099, 4.161, 4.113, 4.079, 4.24, 4.111], "neighbours": {"Si": {"O": {"number": 4.0, "distance_angstrom": 1.625}}, "Ta": {"O": {"number": 5.194, "distance_angstrom": 1.954}}}, "small_cells": {"asked": 6, "relaxed": 6, "with_hse06": 6, "whose_relaxation_ended_early": 0, "with_crystalline_order": 0}, "run_times": ["a learned potential's quench at 7 K/ps in LAMMPS, 4 melts to a run, 4 runs (397 to 404 atoms): 3,228 to 3,266 s each on 4 vCPUs (AMD EPYC).", "a learned potential's quench of 6 small cells in LAMMPS (80 atoms): 157 s on 4 vCPUs (AMD EPYC).", "r²SCAN relaxation, 6 runs (77 to 80 atoms): 28 to 156 s each on 16 vCPUs (AMD EPYC, Intel Xeon).", "r²SCAN single point, 6 runs (77 to 80 atoms): 6 to 24 s each on 16 vCPUs (AMD EPYC, Intel Xeon).", "HSE06 single point, 6 runs (77 to 80 atoms): 13 to 35 s each on 16 vCPUs (AMD EPYC, Intel Xeon)."]}